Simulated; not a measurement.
{"material": "amorphous SiO₂/largely crystalline HfO₂ with an oxide layer of 75% Al and 25% Ac", "family": "dipole layers between amorphous silica and largely crystalline hafnia", "design": {"dopant": "Ac", "codopant": "Al", "share": 75}, "added_cations_1e14_per_cm2": {"Ac": 1.81, "Al": 5.44}, "method": "Learned potentials made this structure. NEP89 quenched the two films, and PET-MAD relaxed them, and then, with every mass set to 25 u, melted the middle of the stack at 5000 K, held it at 3200 K for 4.5 ps, cooled it to 1400 K in 9 ps and then to 100 K, and relaxed it. r²SCAN at 500 eV (PAW, Γ point, dipole correction) then relaxed it for up to 12 steps, towards 0.12 eV/Å. Atoms tagged 0 stayed where the potentials put them, and those tagged 2 moved as one body. The undoped stacks' and crystalline oxides' values were calculated beforehand in the DFT code, with the same PAW files. A threshold shift is the vacuum step of a blank, which is the same stack with a layer of HfO₂, less this stack's.", "check_against_measurements": "This method missed its check: for six elements, differences between mean shifts were 0.32 V off, where 0.25 was allowed and predicting no change gives 0.44. That supports a large change's direction, and not its size. The other quantities are unchecked. No measured shift was compared for Ac. Measured with Al alone, in other stacks: +40 mV for each 10¹⁴/cm² (Suarez-Segovia et al., IEEE Electron Device Letters), and +0.12 V for 0.56 nm of its oxide (Zheng et al., IEEE Transactions on Electron Devices, 2022).", "limits": "There is no silicon channel, gate metal or fixed charge, and the layer was put at the interface by hand. The potentials have no explicit long-range electrostatics. PET-MAD's energies favour large dipoles more than r²SCAN's do, so it probably exaggerates differences between layers. The slab's free faces can set its gap. The melt's height is fixed by an assumed volume for each oxide, which the added thickness mostly repeats.", "note": "This is one small glass. Its step scatters from glass to glass by 0.6 to 1.2 V, depending on the layer, so only the mean of many is a prediction. A state's shares are as the DFT code divides it among the atoms, and another division would give other shares.", "zero_of_the_shifts": "The blank only adds HfO₂ to HfO₂, which should shift nothing, yet its vacuum step lies 0.26 ± 0.05 V from that of the stack with no layer, for an unknown cause. So the zero of these shifts is unsure by about that much, and those from the blank were mostly more negative than the measured ones. This layer's mean shift is negative from the blank and positive from the stack with no layer, so the calculation doesn't show which way it moves a threshold.", "threshold_shift_of_all_cells_V": {"mean": -0.082, "standard_error": 0.082, "cells": 128, "mean_from_the_stack_with_no_layer": 0.183}, "r2SCAN": {"vacuum_step_hafnia_less_silica_eV": -2.22, "slab_gap_eV": 3.686, "highest_filled_state_shares": {"O": 0.95, "Si": 0.03, "Hf": 0.0, "Al": 0.01, "Ac": 0.0}, "lowest_empty_state_shares": {"O": 0.43, "Si": 0.0, "Hf": 0.56, "Al": 0.0, "Ac": 0.01}, "threshold_shift_V": 0.632, "largest_force_left_eV_per_angstrom": 0.224, "dopants": {"Ac": {"effective_coordination_number": 4.71, "oxygen_bond_angstrom": 2.514, "share_of_its_oxygens_on_Si": 0.11, "share_of_its_oxygens_on_Hf": 0.78}, "Al": {"effective_coordination_number": 3.96, "oxygen_bond_angstrom": 1.785, "share_of_its_oxygens_on_Si": 0.48, "share_of_its_oxygens_on_Hf": 0.52}}, "Si_O_Si_bridges": 42, "oxygens_on_one_Si": 12, "O_O_bonds": 0}, "structure_from_the_learned_potentials": {"cell_angstrom": [10.5, 10.5, 29.0], "elements": "O Si O O Si O O O O O O O Si Si O O Si Si O O Si O O O O O O Si Si O Si Si O Si Si Si O Si O O O Si Si O O O O O Si Si O O Si Si O O O O O O Si O O O O Si O O O O Si O O O O Hf O O Hf O O O O O O O Hf O O O O O O Hf O O O O Hf O O O Hf Hf O O Hf Hf O O O O O O O O Hf O Hf O Hf Hf O Hf O Hf O Hf O Hf Hf O Hf O O Hf O Hf Hf O O Hf O Hf Al O Ac Ac O O O Al O O O O Al Al O Al O O O Al", "tags": "11101010001001110000010010011111101100010101111100010010000101001011001012222211221111222121212211221211112221111112122212222121211121212221121111111111111111111111", "positions_angstrom": [[1.921, 5.281, 10.013], [3.105, 9.966, 14.29], [0.058, 1.115, 10.428], [10.174, 3.996, 5.325], [8.274, 0.853, 14.094], [6.128, 1.006, 5.803], [5.826, 2.106, 10.318], [4.032, 7.667, 8.426], [0.287, 7.834, 7.641], [8.171, 8.088, 7.991], [6.3, 9.706, 11.753], [9.475, 1.37, 5.716], [5.433, 10.312, 6.697], [2.874, 4.108, 9.502], [10.091, 8.928, 9.885], [8.892, 9.881, 11.787], [9.619, 8.668, 8.391], [2.504, 10.096, 6.959], [2.319, 4.42, 5.704], [2.261, 8.677, 6.157], [0.765, 8.012, 6.097], [6.918, 6.806, 10.08], [1.303, 0.606, 6.586], [10.314, 9.224, 5.486], [7.719, 6.713, 12.549], [5.412, 8.695, 6.38], [7.575, 3.194, 5.627], [1.427, 6.47, 10.977], [4.931, 8.841, 11.905], [4.208, 4.229, 10.361], [6.482, 6.245, 11.536], [7.54, 0.196, 11.481], [10.179, 3.772, 9.868], [4.936, 7.294, 7.122], [5.214, 3.349, 11.237], [0.712, 2.622, 10.507], [6.409, 2.52, 7.929], [6.594, 1.3, 8.991], [6.242, 6.45, 7.569], [2.052, 2.708, 9.556], [8.523, 5.543, 8.549], [10.32, 10.096, 10.986], [10.264, 0.127, 6.37], [7.762, 0.682, 9.932], [10.304, 6.487, 10.992], [1.837, 6.293, 12.543], [6.278, 4.62, 11.657], [5.267, 7.23, 12.012], [9.132, 2.937, 6.034], [0.816, 5.0, 5.957], [6.099, 10.469, 8.18], [2.052, 7.774, 10.241], [6.217, 2.586, 6.304], [9.75, 4.507, 8.423], [1.294, 2.877, 12.012], [9.269, 3.171, 7.638], [0.504, 5.069, 7.555], [4.152, 6.164, 6.246], [0.719, 6.55, 5.393], [4.128, 9.22, 10.568], [3.755, 4.588, 6.476], [4.357, 2.794, 12.483], [2.544, 9.824, 8.551], [3.454, 4.271, 8.04], [0.884, 9.699, 12.101], [7.463, 6.754, 8.562], [7.312, 9.969, 14.475], [7.639, 1.336, 12.66], [3.888, 0.28, 6.556], [4.923, 3.544, 5.978], [3.158, 8.598, 9.44], [9.679, 10.195, 7.833], [9.765, 0.602, 20.083], [2.8, 2.465, 21.655], [0.075, 2.456, 21.849], [4.205, 7.706, 22.145], [2.833, 0.708, 23.606], [8.084, 0.708, 23.606], [7.851, 7.698, 14.544], [2.433, 3.468, 14.566], [0.068, 5.953, 21.854], [8.078, 4.207, 23.62], [8.836, 3.931, 20.017], [2.794, 4.189, 17.781], [7.874, 2.906, 17.887], [5.787, 4.35, 19.886], [9.451, 4.203, 22.145], [2.828, 4.205, 23.615], [0.394, 0.702, 23.664], [9.627, 5.095, 13.594], [2.792, 5.951, 21.658], [5.483, 2.665, 16.2], [8.042, 5.951, 21.659], [6.363, 6.289, 19.411], [8.051, 2.467, 21.659], [0.075, 9.451, 21.846], [2.274, 8.838, 18.627], [0.23, 6.295, 17.691], [1.542, 2.456, 23.237], [8.081, 7.704, 23.61], [5.525, 6.224, 17.706], [5.64, 7.711, 23.675], [5.927, 9.714, 16.043], [3.689, 3.433, 16.136], [4.498, 0.406, 19.963], [7.221, 0.852, 19.499], [4.204, 4.207, 22.144], [6.793, 2.459, 23.242], [5.321, 9.456, 21.853], [9.758, 0.289, 14.285], [7.467, 8.183, 19.167], [7.254, 5.599, 15.136], [8.189, 5.86, 18.422], [0.838, 4.31, 19.398], [8.067, 2.397, 14.913], [0.39, 7.704, 23.67], [7.143, 2.93, 19.86], [5.644, 0.707, 23.667], [9.456, 7.702, 22.142], [5.637, 4.207, 23.674], [6.163, 9.568, 19.847], [4.21, 0.709, 22.141], [2.829, 7.704, 23.612], [6.788, 5.956, 23.245], [5.326, 2.46, 21.852], [8.955, 0.857, 18.264], [5.318, 5.959, 21.858], [0.691, 9.617, 19.745], [2.799, 9.455, 21.657], [9.651, 4.437, 18.145], [9.211, 7.615, 18.131], [10.425, 2.275, 17.917], [1.541, 9.452, 23.237], [2.988, 1.698, 17.356], [8.051, 9.454, 21.658], [1.695, 2.609, 18.724], [0.387, 4.203, 23.671], [9.461, 0.704, 22.14], [6.791, 9.456, 23.239], [5.341, 9.594, 17.956], [9.707, 4.35, 16.14], [1.537, 5.951, 23.241], [4.976, 7.732, 20.073], [3.444, 10.456, 18.295], [9.488, 6.468, 12.478], [7.414, 0.549, 16.808], [2.217, 6.258, 19.027], [1.362, 5.639, 14.635], [9.792, 7.836, 13.706], [9.989, 9.639, 18.038], [2.722, 0.909, 13.769], [0.282, 9.424, 13.711], [1.776, 9.074, 14.619], [1.912, 0.768, 19.498], [4.161, 5.315, 15.559], [4.022, 10.118, 15.709], [7.106, 2.256, 16.429], [5.665, 6.097, 15.965], [8.596, 7.984, 16.265], [8.592, 4.372, 14.824], [5.94, 7.82, 15.403], [10.288, 7.795, 19.964], [4.162, 9.223, 13.274], [2.692, 2.483, 13.044]]}, "structure_after_r2SCAN": {"cell_angstrom": [10.5, 10.5, 29.0], "elements": "O Si O O Si O O O O O O O Si Si O O Si Si O O Si O O O O O O Si Si O Si Si O Si Si Si O Si O O O Si Si O O O O O Si Si O O Si Si O O O O O O Si O O O O Si O O O O Si O O O O Hf O O Hf O O O O O O O Hf O O O O O O Hf O O O O Hf O O O Hf Hf O O Hf Hf O O O O O O O O Hf O Hf O Hf Hf O Hf O Hf O Hf O Hf Hf O Hf O O Hf O Hf Hf O O Hf O Hf Al O Ac Ac O O O Al O O O O Al Al O Al O O O Al", "tags": "11101010001001110000010010011111101100010101111100010010000101001011001012222211221111222121212211221211112221111112122212222121211121212221121111111111111111111111", "positions_angstrom": [[1.972, 5.246, 10.039], [3.193, 9.972, 14.315], [0.054, 1.139, 10.352], [10.174, 3.996, 5.325], [8.471, 0.91, 13.931], [6.128, 1.006, 5.803], [5.867, 2.097, 10.324], [4.032, 7.667, 8.426], [0.287, 7.834, 7.641], [8.171, 8.088, 7.991], [6.36, 9.767, 11.676], [9.475, 1.37, 5.716], [5.433, 10.312, 6.697], [2.906, 4.076, 9.498], [10.119, 8.944, 9.871], [8.958, 9.919, 11.754], [9.619, 8.668, 8.391], [2.504, 10.096, 6.959], [2.319, 4.42, 5.704], [2.261, 8.677, 6.157], [0.765, 8.012, 6.097], [6.891, 6.823, 10.064], [1.303, 0.606, 6.586], [10.314, 9.224, 5.486], [7.898, 6.691, 12.464], [5.412, 8.695, 6.38], [7.575, 3.194, 5.627], [1.307, 6.479, 10.793], [5.031, 8.87, 11.906], [4.228, 4.181, 10.378], [6.592, 6.259, 11.548], [7.618, 0.239, 11.409], [10.207, 3.766, 9.857], [4.936, 7.294, 7.122], [5.277, 3.349, 11.244], [0.742, 2.615, 10.466], [6.409, 2.52, 7.929], [6.594, 1.3, 8.991], [6.242, 6.45, 7.569], [2.076, 2.685, 9.514], [8.523, 5.543, 8.549], [10.374, 10.133, 10.925], [10.264, 0.127, 6.37], [7.817, 0.703, 9.862], [10.191, 6.469, 10.651], [1.386, 6.388, 12.426], [6.317, 4.639, 11.65], [5.415, 7.278, 12.101], [9.132, 2.937, 6.034], [0.816, 5.0, 5.957], [6.099, 10.469, 8.18], [2.035, 7.767, 10.169], [6.217, 2.586, 6.304], [9.75, 4.507, 8.423], [1.361, 2.81, 11.966], [9.269, 3.171, 7.638], [0.504, 5.069, 7.555], [4.152, 6.164, 6.246], [0.719, 6.55, 5.393], [4.129, 9.16, 10.612], [3.755, 4.588, 6.476], [4.446, 2.756, 12.492], [2.544, 9.824, 8.551], [3.454, 4.271, 8.04], [1.0, 9.784, 11.994], [7.463, 6.754, 8.562], [7.51, 10.031, 14.29], [7.763, 1.422, 12.54], [3.888, 0.28, 6.556], [4.923, 3.544, 5.978], [3.17, 8.601, 9.434], [9.679, 10.195, 7.833], [10.174, 0.667, 19.828], [3.312, 2.534, 21.397], [0.586, 2.526, 21.592], [4.716, 7.775, 21.887], [3.344, 0.777, 23.348], [8.596, 0.778, 23.348], [8.043, 7.732, 14.377], [2.613, 3.556, 14.441], [0.58, 6.022, 21.596], [8.59, 4.276, 23.363], [9.204, 3.99, 19.744], [3.066, 4.148, 17.377], [8.045, 2.959, 17.641], [6.141, 4.389, 19.71], [9.963, 4.273, 21.887], [3.34, 4.274, 23.358], [0.905, 0.771, 23.407], [9.749, 5.058, 13.426], [3.304, 6.02, 21.4], [5.663, 1.878, 15.859], [8.553, 6.02, 21.402], [6.745, 6.348, 19.219], [8.563, 2.536, 21.402], [0.587, 9.52, 21.588], [2.624, 8.831, 18.409], [0.592, 6.316, 17.43], [2.054, 2.525, 22.98], [8.593, 7.773, 23.353], [5.714, 6.278, 17.609], [6.152, 7.78, 23.417], [6.066, 9.916, 15.78], [4.018, 3.222, 15.803], [4.91, 0.48, 19.718], [7.632, 0.902, 19.299], [4.716, 4.277, 21.887], [7.305, 2.528, 22.984], [5.833, 9.525, 21.595], [9.955, 0.37, 14.153], [7.835, 8.224, 18.923], [7.571, 5.671, 15.062], [8.517, 5.909, 18.164], [1.244, 4.362, 19.183], [8.268, 2.462, 14.769], [0.902, 7.774, 23.412], [7.514, 2.968, 19.648], [6.156, 0.777, 23.41], [9.968, 7.771, 21.884], [6.149, 4.276, 23.416], [6.55, 9.649, 19.56], [4.722, 0.778, 21.883], [3.341, 7.773, 23.354], [7.3, 6.026, 22.987], [5.837, 2.529, 21.594], [9.334, 0.897, 18.01], [5.829, 6.028, 21.601], [1.049, 9.646, 19.468], [3.31, 9.524, 21.399], [10.026, 4.51, 17.929], [9.557, 7.662, 17.878], [10.735, 2.367, 17.68], [2.053, 9.521, 22.979], [3.277, 1.68, 17.142], [8.562, 9.524, 21.4], [2.032, 2.636, 18.474], [0.899, 4.272, 23.413], [9.973, 0.773, 21.882], [7.303, 9.525, 22.981], [5.702, 9.662, 17.716], [9.983, 4.374, 15.923], [2.049, 6.02, 22.984], [5.376, 7.808, 19.849], [3.78, 10.457, 18.054], [9.759, 6.462, 12.326], [7.83, 0.484, 16.634], [2.703, 6.264, 18.74], [1.329, 5.618, 14.664], [9.91, 7.909, 13.505], [10.351, 9.679, 17.786], [2.876, 0.974, 13.898], [0.403, 9.446, 13.586], [1.867, 9.065, 14.511], [2.275, 0.789, 19.27], [4.888, 4.92, 15.421], [4.033, 9.958, 15.769], [7.32, 2.141, 16.26], [6.035, 6.121, 15.89], [9.003, 7.96, 16.019], [8.765, 4.347, 14.676], [6.196, 7.904, 15.361], [10.627, 7.846, 19.735], [4.33, 9.318, 13.308], [2.756, 2.473, 12.99]]}, "run_times": ["melt and quench of 2 cells with the learned potential PET-MAD, 64 runs (164 atoms): 2,962 to 7,570 s each on 4 vCPUs (AMD EPYC).", "r²SCAN relaxation, 128 runs (164 atoms): 256 to 1,338 s each on 16 vCPUs (AMD EPYC, Intel Xeon).", "HSE06 single point, 4 runs (164 atoms): 573 to 1,251 s each on 16 vCPUs (AMD EPYC, Intel Xeon)."]}